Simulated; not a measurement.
{"formula": "Ni3Mn3Te2O16", "space_group": "Cm", "property": "magnetic ground state among collinear orders", "method": {"name": "r²SCAN+U (U = 2.4 eV on Ni and 1.7 eV on Mn)", "program": "dft", "known_error": "On oxides and halides with a U in our tests, it told rightly whether a magnet has a net moment or is an antiferromagnet in 158 of 184, missed measured ordered moments by 0.3 μB on average, and gave an order to 10 of 11 that really have none. Its competing phases and elements may have used any of our builds. Put on one zero, their energies agreed within 0.13 meV per atom in nine of ten, but about one magnetic run in fifty ended in another state."}, "notes": ["The moments are spins alone, and a site's is that within a sphere whose radius is about 0.4 of its atom's shortest bond.", "A label such as Ni1 counts that element's sites, in the structure's order.", "The values with spin–orbit coupling rest on a further run, with no atom moved and the spins started along c. All the others leave it out.", "In our tests on oxides, the gap in r²SCAN with a U missed measured ones by 0.5 eV on average, and was about as often too wide as too narrow."], "caution": "Some of these results are doubtful; see the notes after them.", "structure": {"cell": {"a": 10.116, "b": 5.692, "c": 9.077, "beta": 92.38}, "sites": [["Ni", "2a", 0, 0, 0], ["Ni", "4b", 0.0818, 0.2519, 0.4977], ["Mn", "2a", 0.3341, 0, 0.5019], ["Mn", "4b", 0.2536, 0.2517, 0.9991], ["Te", "2a", 0.502, 0, 0.7743], ["Te", "2a", 0.8384, 0, 0.2762], ["O", "2a", 0.0073, 0, 0.3786], ["O", "2a", 0.1701, 0, 0.5915], ["O", "2a", 0.1795, 0, 0.0947], ["O", "2a", 0.3407, 0, 0.8912], ["O", "2a", 0.4941, 0, 0.4026], ["O", "2a", 0.6434, 0, 0.6274], ["O", "2a", 0.6873, 0, 0.1233], ["O", "2a", 0.8225, 0, 0.8957], ["O", "4b", 0.0868, 0.2533, 0.8805], ["O", "4b", 0.2576, 0.2568, 0.3856], ["O", "4b", 0.4007, 0.27, 0.135], ["O", "4b", 0.4157, 0.2197, 0.6342]], "relaxed_in": "r²SCAN+U (U = 2.4 eV on Ni and 1.7 eV on Mn)", "starting_structure": "a calculated one from the Alexandria database"}, "values": {"magnetic_order": "ferrimagnetic", "kind_of_order_is_decided_in_this_method": false, "net_moment_μB_per_formula_unit": 9.0, "magnetisation_T": 0.4, "site_moments_μB": {"Ni1": -1.66, "Ni2": 1.06, "Mn1": 2.63, "Mn2": 2.6, "O2": -0.16, "O5": -0.19, "O6": -0.08, "O7": -0.1, "O10": 0.06, "O11": -0.08, "O12": 0.03}, "with_spin_orbit": {"sizes_of_spin_moments_μB": {"Ni": {"from": 1.05, "to": 1.65}, "Mn": 2.61, "O": {"from": 0.01, "to": 0.19}}, "net_spin_moment_μB_per_formula_unit": 9.0}, "without_it_on_the_same_k_points": {"sizes_of_spin_moments_μB": {"Ni": {"from": 1.06, "to": 1.66}, "Mn": 2.61, "O": {"from": 0.01, "to": 0.19}}, "net_spin_moment_μB_per_formula_unit": 9.0}, "list_of_orders": [{"order": "spins opposed in none of the Ni2–Ni2 pairs at 2.82 Å, all of the Mn2–Ni1 pairs at 2.86 Å, none of the Ni1–Ni2 pairs at 4.79 Å and all of the Mn2–Ni2 pairs at 4.80 Å", "energy_meV_per_magnetic_atom": -7.9}, {"order": "spins opposed in none of the Ni2–Ni2 pairs at 2.82 Å, all of the Mn2–Ni1 pairs at 2.86 Å, all of the Ni1–Ni2 pairs at 4.79 Å and all of the Mn2–Ni2 pairs at 4.80 Å", "energy_meV_per_magnetic_atom": -7.6}, {"order": "spins opposed in none of the Ni2–Ni2 pairs at 2.82 Å, all of the Mn2–Ni1 pairs at 2.86 Å, none of the Ni1–Ni2 pairs at 4.79 Å and none of the Mn2–Ni2 pairs at 4.80 Å", "energy_meV_per_magnetic_atom": -7.0}, {"order": "the ground state's order (spins opposed in none of the Ni2–Ni2 pairs at 2.82 Å, all of the Mn2–Ni1 pairs at 2.86 Å, all of the Ni1–Ni2 pairs at 4.79 Å and none of the Mn2–Ni2 pairs at 4.80 Å)", "energy_meV_per_magnetic_atom": -6.3}, {"order": "parallel spins", "energy_meV_per_magnetic_atom": 0}, {"order": "spins opposed in all of the Ni2–Ni2 pairs at 2.82 Å, all of the Mn2–Ni1 pairs at 2.86 Å, half of the Ni1–Ni2 pairs at 4.79 Å and half of the Mn2–Ni2 pairs at 4.80 Å", "energy_meV_per_magnetic_atom": 1.0}, {"order": "Mn opposed to Ni (spins opposed in none of the Ni2–Ni2 pairs at 2.82 Å, all of the Mn2–Ni1 pairs at 2.86 Å, none of the Ni1–Ni2 pairs at 4.79 Å and all of the Mn2–Ni2 pairs at 4.80 Å)", "energy_meV_per_magnetic_atom": 2.9}]}, "ground_state": {"method": "r²SCAN+U", "program": "dft", "energy_above_hull_meV_per_atom": 109}, "notes_on_the_results": {"notes": ["By their coarse meshes of k-points, the list's energies can be several meV off.", "The magnetic order is undecided, since the lowest states are too close to rank with confidence. One of them has a net moment of 1.0 μB per formula unit, and the values are for another. Spins are parallel out to 2.83 Å, and opposed in all of the Mn2–Ni1 pairs at 2.87 Å and in none of the Ni2–Ni2 pairs at 2.87 Å.", "This is the lowest state found from 52 collinear starts. The list's distances and energies, per Ni or Mn atom, are from rougher runs with fewer k-points, on the structure relaxed from parallel spins. With the two compared states relaxed and with the full k-points, this state lies 8.3 meV per Ni or Mn atom below parallel spins. The order that is lowest in the list has no final run to set against this one, so the pattern of the opposed spins is in doubt. The list leaves out further states, from 0.0 up.", "The electrons with a U may settle in several states, and this is the lowest that a search found in this cell."]}}